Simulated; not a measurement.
{"formula": "BaSnGeO5", "space_group": "C2/c", "property": "Seebeck coefficient against doping and temperature", "of": {"carriers": "electrons"}, "method": {"name": "Boltzmann equation at a constant relaxation time, on HSE06's bands with spin–orbit coupling, as our own script fitted them to its levels and r²SCAN's", "program": "The DFT code and BoltzTraP2 26.3.1", "known_error": "In our only tests with gaps over 1 eV in r²SCAN, on three oxides and TiCoSb, whose gaps reach 2.2 eV, it fell short of all 14 measured coefficients, typically by a third."}, "notes": ["BoltzTraP2 interpolated the bands from 208 k-points that symmetry leaves distinct, and misses further points near the edges by about 1 meV.", "Each mass is that of one parabolic band with as many electrons and the same conductivity or Seebeck coefficient.", "The values without an axis are for grains of all orientations side by side. In so low a symmetry the axes are the conductivity's principal ones, which are found anew at each doping and temperature.", "While one sign of carrier conducts, the coefficient depends on how the relaxation time changes with energy, and not on its length. The second set of values has scattering in proportion to the density of states, which in doped crystals missed measurements by more, nearly always falling short, and sometimes had the wrong sign.", "The highest power factor is sought among the dopings of 10¹⁷ to 10²¹ per cm³ that give the coefficient the carriers' own sign, and leave the Fermi level within 0.5 eV of the gap.", "Doping only moves the Fermi level in the static crystal's bands, which is crude at 10²¹ per cm³. Phonon drag and polarons are left out, and whether the crystal can be so doped or so heated isn't calculated.", "The remaining notes are on the crystal's structure and ground state.", "The gap in r²SCAN is typically 20 to 30% too narrow, by our tests."], "caution": "Some of these results are doubtful; see the notes after them.", "structure": {"cell": {"a": 7.101, "b": 9.57, "c": 7.412, "beta": 113.46}, "sites": [["Ba", "4e", 0, 0.3382, 0.25], ["Sn", "4a", 0, 0, 0], ["Ge", "4e", 0, 0.6918, 0.25], ["O", "4e", 0, 0.0688, 0.25], ["O", "8f", 0.096, 0.2026, 0.6099], ["O", "8f", 0.1896, 0.4205, 0.9142]], "relaxed_in": "r²SCAN", "starting_structure": "a calculated one from the Alexandria database"}, "values": {"net_doping_per_cm3": [1e+18, 1e+19, 1e+20, 1e+21], "seebeck_coefficient_microvolt_per_K": {"300 K": [-357, -172, -49, null], "600 K": [-447, -254, -93, null], "900 K": [-501, -305, -130, null]}, "seebeck_coefficient_with_scattering_by_density_of_states_microvolt_per_K": {"300 K": [-308, -132, -29, null], "600 K": [-398, -208, -60, null], "900 K": [-450, -256, -89, null]}, "seebeck_coefficient_by_axis_microvolt_per_K": {"best conducting": {"300 K": [-358, -172, -49, null], "600 K": [-448, -254, -94, null], "900 K": [-502, -306, -131, null]}, "second": {"300 K": [-357, -172, -49, null], "600 K": [-447, -254, -93, null], "900 K": [-501, -305, -130, null]}, "third": {"300 K": [-357, -172, -49, null], "600 K": [-447, -254, -93, null], "900 K": [-500, -305, -130, null]}}, "conductivity_over_relaxation_time_1e18_per_ohm_m_s": {"300 K": [0.08, 0.79, 7.4, null], "600 K": [0.078, 0.77, 7.3, null], "900 K": [0.075, 0.75, 7.2, null]}, "conductivity_over_relaxation_time_by_axis_1e18_per_ohm_m_s": {"best conducting": {"300 K": [0.083, 0.82, 7.7, null], "600 K": [0.081, 0.8, 7.6, null], "900 K": [0.079, 0.78, 7.5, null]}, "second": {"300 K": [0.083, 0.82, 7.7, null], "600 K": [0.08, 0.8, 7.6, null], "900 K": [0.078, 0.78, 7.4, null]}, "third": {"300 K": [0.074, 0.73, 6.8, null], "600 K": [0.072, 0.71, 6.7, null], "900 K": [0.069, 0.69, 6.6, null]}}, "fermi_level_above_the_conduction_band_bottom_eV": {"300 K": [-0.04, 0.03, 0.21, null], "600 K": [-0.14, -0.01, 0.21, null], "900 K": [-0.26, -0.07, 0.19, null]}, "conductivity_mass_in_electron_masses": {"300 K": [0.35, 0.36, 0.38, null], "600 K": [0.36, 0.37, 0.39, null], "900 K": [0.37, 0.38, 0.39, null]}, "seebeck_mass_in_electron_masses": {"300 K": [0.35, 0.35, 0.36, null], "600 K": [0.35, 0.35, 0.36, null], "900 K": [0.35, 0.35, 0.36, null]}, "highest_power_factor_over_relaxation_time_1e10_W_per_m_K2_s": {"300 K": 2.4, "600 K": 6.7, "900 K": 12}, "doping_at_that_power_factor_per_cm3": {"300 K": 2e+19, "600 K": 5e+19, "900 K": 9e+19}, "seebeck_coefficient_at_that_power_factor_microvolt_per_K": {"300 K": -130, "600 K": -134, "900 K": -135}, "gap_of_these_bands_eV": 4.06}, "ground_state": {"method": "r²SCAN", "program": "dft", "energy_above_hull_meV_per_atom": 19, "magnetic_order": "none"}, "notes_on_the_results": {"notes": ["The bands are r²SCAN's, corrected by a fit to HSE06's own levels at 40 k-points. Near the edges the fit misses a point that is left out of it by about 4 meV, on average.", "The bands have a gap of 4.06 eV, against a gap of 3.02 eV in r²SCAN with spin–orbit coupling.", "Within 0.3 eV of their bottom, the conduction bands have minima at Γ (one valley).", "A null Seebeck coefficient at one doping is where the Fermi level would lie over 0.5 eV beyond the gap, which wasn't calculated."]}, "run_times": {"this_property": ["r²SCAN+SOC single point with band energies, 5 runs (16 atoms, 45 k-points): from 14 s (bands at 10 k-points) to 47 s (bands at 76 k-points) on 16 vCPUs (Intel Xeon), summing to 2.7 min.", "Gaussian-process model of a hybrid's correction to the bands, 3 runs: 1 to 2 s each on 4 vCPUs, summing to 5 s.", "HSE06+SOC single point with band energies, 3 runs (16 atoms, 3×3×3 k-mesh, light settings): from 1.9 min (bands at 9 k-points) to 3.0 min (bands at 12 k-points) on 16 vCPUs (Intel Xeon), summing to 6.8 min.", "BoltzTraP2, band interpolation and Boltzmann transport (16 atoms, 13 bands, 208 irreducible k-points): 7 s on 4 vCPUs (AMD EPYC).", "BoltzTraP2, band interpolation and search for valleys (16 atoms, 13 bands, 208 irreducible k-points): 4 s on 4 vCPUs (AMD EPYC).", "Together these used 2.5 vCPU-hours."]}}